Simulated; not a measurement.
{"formula": "Y2NiRh", "space_group": "P4/mmm", "property": "relaxed structure and formation energy", "method": {"name": "r²SCAN", "program": "dft", "known_error": "On alloys and other crystals with few anions or none in our tests, it missed measured formation enthalpies by 0.05 eV per atom and volumes by 1.5% on average. Its competing phases and elements may have used any of our builds. Put on one zero, their energies agreed within 0.13 meV per atom in nine of ten, but about one magnetic run in fifty ended in another state."}, "notes": ["A learned potential took the relaxation's first steps, and DFT finished it. No distortion of lower symmetry was looked for, except any that an order of spins or orbitals brings, so the crystal may be unstable against one.", "The hull is built from a list of measured and predicted phases of these elements, in the same method. Most of those were relaxed by a learned potential and then loosely by DFT, which in a few left the potential's cell as it was.", "In our tests the cohesive energies of 22 transition metals missed by 0.4 eV per atom on average, and a compound carries its elements' errors in proportion.", "The states at the Fermi level are averaged over about 0.1 eV.", "The formation energy is relative to hcp Y (ferromagnetic in r²SCAN, unlike the real metal; the moments lower that metal by about 40 meV per Y atom), ferromagnetic fcc Ni and fcc Rh."], "caution": "Some of these results are doubtful; see the notes after them.", "values": {"formation_energy_eV_per_atom": -0.586, "energy_above_hull_meV_per_atom": 38, "cohesive_energy_eV_per_atom": 5.17, "band_gap_eV": 0.0, "states_at_fermi_level_per_eV_per_atom": 0.56, "unenhanced_sommerfeld_coefficient_mJ_per_K2_per_mol_of_atoms": 1.32, "density_g_per_cm3": 7.19, "volume_Å3_per_atom": 19.6, "magnetic_order": "none", "dimensions_of_bonding": 3, "is_polar": false, "nearest_neighbours_Å": {"Y–Ni": 2.94, "Y–Rh": 2.94}, "neighbours": {"Y": "4 Ni at 2.94 Å, 4 Rh at 2.94 Å and 6 Y (2 at 3.39 and 4 at 3.40 Å)", "Ni": "8 Y at 2.94 Å, 2 Ni at 3.39 Å and 4 Rh at 3.40 Å", "Rh": "8 Y at 2.94 Å, 2 Rh at 3.39 Å and 4 Ni at 3.40 Å"}, "lowest_mixture_of_other_formulas": [{"formula": "YRh", "space_group": "Pm-3m", "share_of_atoms": 0.5, "formation_energy_eV_per_atom": -0.874, "structure_is_from": "the Materials Project"}, {"formula": "YNi", "space_group": "Pnma", "share_of_atoms": 0.5, "formation_energy_eV_per_atom": -0.374, "structure_is_from": "the Materials Project"}], "energy_above_that_mixture_meV_per_atom": 38}, "structure": {"cell": {"a": 4.807, "c": 3.393}, "sites": [["Y", "2e", 0, 0.5, 0.5], ["Ni", "1a", 0, 0, 0], ["Rh", "1c", 0.5, 0.5, 0]], "relaxed_in": "r²SCAN", "before_relaxation": {"source": "a calculated one from the Alexandria database", "space_group": "P4/mmm", "cell": {"a": 4.802, "c": 3.47}, "sites": [["Y", "2e", 0, 0.5, 0.5], ["Ni", "1a", 0, 0, 0], ["Rh", "1c", 0.5, 0.5, 0]]}}, "notes_on_the_results": {"notes": ["Another structure of this formula, one from Alexandria in space group P2_1/m, lies 28 meV per atom below the crystal. That structure has a formation energy of −0.614 eV per atom and 20.7 Å³ per atom, and is listed with 8 atoms in its primitive cell. On its own mesh of k-points, that structure's gap is zero in r²SCAN.", "No lower state came from starting with parallel or opposed spins."]}, "run_times": {"relaxation_and_ground_state": ["The learned potential PET-OMat, first guess at the structure, which DFT may not use (4 atoms): 7 s on 4 vCPUs (AMD EPYC).", "r²SCAN single point, 9 runs: from 7 s (4 atoms, 432 k-points, spin-polarised, light settings) to 33 s (8 atoms, 216 k-points, spin-polarised, light settings) on 4 vCPUs (Intel Xeon), summing to 2.2 min.", "r²SCAN relaxation (4 atoms, 448 k-points, 6 steps): 20 s on 4 vCPUs (Intel Xeon).", "r²SCAN relaxation (4 atoms, 2,548 k-points, 6 steps): 19 s on 16 vCPUs (Intel Xeon).", "r²SCAN single point with band energies (4 atoms, 512 k-points, bands at 250 k-points): 18 s on 4 vCPUs (Intel Xeon).", "Together these used 17 vCPU-minutes."]}}